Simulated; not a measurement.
{"formula": "Mg3Ag7Ga2", "space_group": "I4/mmm", "property": "electric field gradients and quadrupole couplings", "method": {"name": "r²SCAN", "program": "dft", "known_error": "In our tests on 74 crystals, 83 quadrupole couplings of various elements lay typically 10% from the measured ones, and within 25% four times in five, though small ones can be far off."}, "notes": ["The gradients are for atoms at rest. Vzz is the tensor's principal value of largest size. A coupling is the size of eQVzz/h, for the isotope's tabulated quadrupole moment Q (Stone, IAEA, INDC(NDS)-0833, 2021). A site's number counts its element's sites in the structure's order."], "caution": "The crystal's structure or ground state is in some doubt; see the notes after the results.", "values": {"sites": {"Mg1": {"Vzz_1e21_V_per_m2": 0.58, "asymmetry": 0.0, "isotope": "25Mg", "quadrupole_coupling_size_MHz": 2.79, "highest_NQR_line_MHz": 0.837}, "Mg2": {"Vzz_1e21_V_per_m2": -0.05, "asymmetry": 0.0, "isotope": "25Mg", "quadrupole_coupling_size_MHz": 0.256, "highest_NQR_line_MHz": 0.077}, "Ag1": {"Vzz_1e21_V_per_m2": -1.86, "asymmetry": 0.0}, "Ag2": {"Vzz_1e21_V_per_m2": 2.49, "asymmetry": 0.0}, "Ag3": {"Vzz_1e21_V_per_m2": -1.89, "asymmetry": 0.79}, "Ga": {"Vzz_1e21_V_per_m2": 1.63, "asymmetry": 0.0, "Vzz_axis": "along c", "isotope": "69Ga", "quadrupole_coupling_size_MHz": 6.76, "highest_NQR_line_MHz": 3.38}}}, "structure": {"cell": {"a": 4.347, "c": 21.812}, "sites": [["Mg", "2a", 0, 0, 0], ["Mg", "4e", 0, 0, 0.3328], ["Ag", "2b", 0, 0, 0.5], ["Ag", "4d", 0, 0.5, 0.25], ["Ag", "8g", 0, 0.5, 0.0862], ["Ga", "4e", 0, 0, 0.1684]], "relaxed_in": "r²SCAN", "starting_structure": "a guess, made by putting other elements into another crystal's structure, and relaxing or resizing it with learned potentials"}, "ground_state": {"method": "r²SCAN", "program": "dft", "energy_above_hull_meV_per_atom": 8, "magnetic_order": "none"}, "notes_on_the_results": {"notes": ["By Löwdin's projections, Ga's p orbital along the axis of Vzz holds 1.03 electrons, and the two across it 1.08 each on average. These counts move charge from anions to cations, so they compare only between sites with like neighbours, and to about 0.03 electron. In our tests an imbalance of under 0.2 electron followed the gradient poorly.", "At Mg1, Mg2, Ag1, Ag2 and Ag3, a coarser mesh of k-points may change the gradient by up to a quarter, or by 0.04 × 10²¹ V/m² where it is small.", "The remaining notes are on the crystal's structure and ground state.", "Learned potentials relaxed some other structures of this formula and put them higher, and DFT didn't calculate them, so one may still be lower."]}, "run_times": {"this_property": ["r²SCAN single point with electric field gradients (12 atoms, 1,125 k-points): 6 s on 16 vCPUs (AMD EPYC).", "r²SCAN single point with electric field gradients (12 atoms, 512 k-points): 34 s on 4 vCPUs (Intel Xeon).", "r²SCAN single point (12 atoms, 512 k-points): 52 s on 4 vCPUs (Intel Xeon).", "Together these used 7.3 vCPU-minutes."]}}